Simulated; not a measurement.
{"formula": "Ta2Co2InSb", "space_group": "I-42d", "property": "relaxed structure and formation energy", "method": {"name": "r²SCAN", "program": "dft", "known_error": "On alloys and other crystals with few anions or none in our tests, it missed measured formation enthalpies by 0.05 eV per atom and volumes by 1.5% on average. Its competing phases and elements may have used one too. Put on one zero, their energies agreed within 0.13 meV per atom in nine of ten, but about one magnetic run in fifty ended in another state."}, "notes": ["A learned potential took the relaxation's first steps, and DFT finished it. No distortion of lower symmetry was looked for, except any that an order of spins or orbitals brings, so the crystal may be unstable against one.", "The values with spin–orbit coupling rest on a further run, with no atom moved. All the others leave it out.", "The hull is built from a list of measured and predicted phases of these elements, in the same method. Most of those were relaxed by a learned potential and then loosely by DFT, which in a few left the potential's cell as it was.", "In our tests the cohesive energies of 22 transition metals missed by 0.4 eV per atom on average, and a compound carries its elements' errors in proportion.", "Our list of phases has no other structure of this formula, so none was compared.", "r²SCAN puts the magnetic metals Cr, Fe and Co too low in energy beside many of their compounds, so one that has been made can seem unstable, most of all where that element is among its competing phases. In our tests, the formation energies of CoSb, Co₂P, Zr₂Co, HfCo₂, FeGe, FeSi and Cr₃Si lay about 0.1 to 0.2 eV per atom above measured ones, but those of Pt's alloys with Cr or Fe (CrPt₃, FePt, FePt₃ and Fe₃Pt) lay about as far below.", "In an intermetallic compound, boride, carbide or silicide of a transition metal, the gap in r²SCAN can be too wide as well as too narrow."], "values": {"formation_energy_eV_per_atom": -0.204, "energy_above_hull_meV_per_atom": 17, "cohesive_energy_eV_per_atom": 5.26, "band_gap_eV": 1.0, "gap_is_direct": true, "least_direct_gap_eV": 1.0, "density_g_per_cm3": 11.5, "volume_Å3_per_atom": 17.24, "magnetic_order": "none", "formation_energy_with_spin_orbit_eV_per_atom": -0.202, "band_gap_with_spin_orbit_eV": 0.94, "least_direct_gap_with_spin_orbit_eV": 0.94, "dimensions_of_bonding": 3, "is_polar": false, "nearest_neighbours_Å": {"Co–Sb": 2.52, "Ta–Co": 2.54, "Co–In": 2.6}, "neighbours": {"Ta": "4 Co (2 at 2.54 and 2 at 2.58 Å), 3 In (1 at 2.92 and 2 at 2.96 Å) and 3 Sb (2 at 2.96 and 1 at 3.00 Å)", "Co": "2 Sb at 2.52 Å, 4 Ta (2 at 2.54 and 2 at 2.58 Å) and 2 In at 2.60 Å", "In": "4 Co at 2.60 Å and 6 Ta (2 at 2.92 and 4 at 2.96 Å)", "Sb": "4 Co at 2.52 Å and 6 Ta (4 at 2.96 and 2 at 3.00 Å)"}, "lowest_mixture_of_other_formulas": [{"formula": "TaCo", "space_group": "Pm-3m", "share_of_atoms": 0.667, "formation_energy_eV_per_atom": -0.207, "structure_is_from": "the Materials Project"}, {"formula": "InSb", "space_group": "F-43m", "share_of_atoms": 0.333, "formation_energy_eV_per_atom": -0.249, "structure_is_from": "the Materials Project"}], "energy_above_that_mixture_meV_per_atom": 17}, "structure": {"cell": {"a": 5.913, "c": 11.835}, "sites": [["Ta", "8c", 0, 0, 0.2469], ["Co", "8d", 0.2622, 0.25, 0.125], ["In", "4a", 0, 0, 0], ["Sb", "4b", 0, 0, 0.5]], "relaxed_in": "r²SCAN", "before_relaxation": {"source": "a calculated one from the Open Quantum Materials Database", "space_group": "I-42d", "cell": {"a": 5.947, "c": 11.891}, "sites": [["Ta", "8c", 0, 0, 0.247], ["Co", "8d", 0.2624, 0.25, 0.125], ["In", "4a", 0, 0, 0], ["Sb", "4b", 0, 0, 0.5]]}}, "notes_on_the_results": {"notes": ["The formation energy is relative to bcc Ta, ferromagnetic fcc Co (lower in r²SCAN than its usual form), tetragonal In and rhombohedral Sb.", "No moments survive from a start with parallel spins.", "The band gap is direct, at Γ."]}, "run_times": {"relaxation_and_ground_state": ["The learned potential PET-OMat, first guess at the structure, which DFT may not use (12 atoms): 14 s on 4 vCPUs (AMD EPYC).", "r²SCAN single point, 4 runs (12 atoms): from 11 s (75 k-points) to 21 s (256 k-points) on 4 vCPUs (AMD EPYC), summing to 67 s.", "r²SCAN relaxation, 2 runs (12 atoms): 11 s (5×5×5 k-mesh, 2 steps) and 14 s (75 k-points, 5 steps) on 4 vCPUs (AMD EPYC).", "r²SCAN single point with band energies, 2 runs (12 atoms, 147 k-points): 18 s (bands at 6 k-points) and 39 s (bands at 70 k-points) on 4 vCPUs (AMD EPYC).", "r²SCAN+SOC single point with band energies (12 atoms, 75 k-points, bands at 8 k-points): 21 s on 16 vCPUs (AMD EPYC).", "Together these used 16 vCPU-minutes."]}}